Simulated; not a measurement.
{"material": "PtAl₂ on GaAs(001)", "family": "metallic compounds on III–V and II–VI semiconductors", "design": {"semiconductor": "GaAs", "face": "(001)", "contact": "PtAl2"}, "name": "PtAl₂ on GaAs(001)", "semiconductor": "GaAs", "semiconductor_face": "(001)", "contact": "PtAl2", "contact_structure": "relaxed from COD 9009032", "contact_space_group": "Fm-3m", "spin": "none, so any magnetic order is left out", "terminating_element": null, "segregated_element": null, "method": "Periodic cells of alternating semiconductor and contact, each with two interfaces and its own orientation of the contact, which takes the strain. The learned potential PET-MAD chose each cell's endings and arrangement. Our DFT code then relaxed all but the semiconductor's middle in r²SCAN (PAW, 480 eV). A barrier joins r²SCAN's Fermi level to the bulk's HSE06 band edges through the electrostatic potential in that middle, with spin–orbit coupling in the valence edge. It and the interface energy are means of the cell's two interfaces. The interface energy is against the bulk semiconductor and the strained contact, whose strain energy is the learned potential's, at the chemical potentials given, which are in the middle of any range that is left free, and against the pure element for any added atoms. That with no reservoir has each cell at the potentials that favour it least, of those that the two crystals allow. A relaxation has settled once its forces are under 0.12 eV/Å and the next step promises under 0.03 eV, or once they are under 0.35 eV/Å and two steps have gained under 0.03 eV.", "check_against_measurements": {"summary": "This method failed its comparison with measurements on such contacts. Against 47 published barriers of cleanly laid contacts on III–V crystals, nearly all pure metals and two on an antimony-covered face, it was 0.30 eV off (root mean square), and 0.19 eV too low on average. The difference between two contacts on one crystal was 0.22 eV off, which is worse than the 0.17 eV of predicting none, though the difference between two semiconductors under one metal did beat that. These compounds, the ordered alloys and interface energies are unchecked. So these values are this method's, and aren't known to be a real contact's.", "properties": {}}, "notes": ["arsenic's chemical potential is against its layers as r²SCAN relaxed them, which lie much further apart than in grey arsenic", "every interface is clean and at 0 K; the search lets the outer 3 to 4 Å of each crystal mix, which for a reactive metal can take up most or all of the contact, as that may be only 11 Å thick", "the search is short and can miss the lowest arrangement, and the barriers have no image lowering or band bending", "the k-mesh is shifted to leave out the zone's centre, so states at a band's very edge aren't sampled; a negative barrier means that the Fermi level lies in the band, and its size is rough", "VASP supplied the band edges' small steps from the k-mesh to the true extrema, and the spin–orbit shift"], "caution": "Some of these results are doubtful; see the notes after them.", "electron_barrier_eV": 0.86, "hole_barrier_eV": 0.37, "hse06_band_gap_eV": 1.23, "interface_energy_J_per_m2": 1.0, "interface_energy_with_no_reservoir_J_per_m2": 1.45, "values_are": "means over the cells", "cells_without_a_result": 0, "barrier_standard_error_eV": 0.08, "barrier_standard_error_is": "from the 0.14 eV by which such a contact's cells usually scatter", "chemical_potentials_against_the_elements_eV": {"Ga": -0.45, "As": -0.45, "Pt": -1.45, "Al": -0.73}, "cells": [{"contact_face": "(100)", "contact_strains_percent": [-4.0, -4.0], "area_angstrom2": 64.3, "formula": "Al32As36Ga32Pt20", "electron_barrier_eV": 0.95, "hole_barrier_eV": 0.27, "interface_energy_J_per_m2": 0.8, "k_mesh": [4, 4, 1], "largest_force_eV_per_angstrom": 0.03, "relaxation_settled": true, "thickest_mixed_layer_angstrom": 0.0, "contact_atoms": 52, "contact_atoms_over_3.6_angstrom_from_the_semiconductors": 36, "structure_from_the_learned_potential": {"lattice_angstrom": [[8.019, 0.0, 0.0], [0.0, 8.019, 0.0], [1.991, -2.01, 38.036]], "species": ["Pt", "Pt", "Pt", "Pt", "Al", "Al", "Al", "Al", "Al", "Al", "Al", "Al", "Pt", "Pt", "Pt", "Pt", "As", "As", "As", "As", "Ga", "Ga", "Ga", "Ga", "As", "As", "As", "As", "Ga", "Ga", "Ga", "Ga", "As", "As", "As", "As", "Ga", "Ga", "Ga", "Ga", "As", "As", "As", "As", "Ga", "Ga", "Ga", "Ga", "As", "As", "As", "As", "Ga", "Ga", "Ga", "Ga", "As", "As", "As", "As", "Ga", "Ga", "Ga", "Ga", "As", "As", "As", "As", "Ga", "Ga", "Ga", "Ga", "As", "As", "As", "As", "Ga", "Ga", "Ga", "Ga", "As", "As", "As", "As", "Pt", "Pt", "Pt", "Pt", "Al", "Al", "Al", "Al", "Al", "Al", "Al", "Al", "Pt", "Pt", "Pt", "Pt", "Al", "Al", "Al", "Al", "Al", "Al", "Al", "Al", "Pt", "Pt", "Pt", "Pt", "Al", "Al", "Al", "Al", "Al", "Al", "Al", "Al"], "cartesian_positions_angstrom": [[6.013, 6.01, -15.901], [2.003, 6.01, -15.901], [6.013, 2.0, -15.901], [2.003, 2.0, -15.901], [-0.003, 6.008, -14.32], [4.007, 6.008, -14.32], [4.007, 1.999, -14.32], [-0.003, 1.999, -14.32], [2.004, 4.006, -14.305], [2.004, 8.015, -14.305], [6.014, 8.015, -14.305], [6.014, 4.006, -14.305], [0.0, 8.013, -12.854], [0.0, 4.003, -12.854], [4.01, 4.003, -12.854], [4.01, 8.013, -12.854], [0.004, 1.999, -11.37], [0.004, 6.009, -11.369], [4.014, 1.999, -11.369], [4.014, 6.009, -11.369], [2.009, 1.998, -9.943], [6.018, 6.008, -9.943], [6.018, 1.998, -9.943], [2.009, 6.008, -9.943], [2.008, 8.014, -8.508], [6.018, 4.004, -8.508], [2.008, 4.004, -8.508], [6.018, 8.014, -8.508], [0.003, -0.001, -7.101], [0.003, 4.008, -7.101], [4.012, -0.001, -7.101], [4.012, 4.008, -7.101], [4.01, 6.013, -5.666], [4.01, 2.003, -5.666], [8.02, 6.013, -5.666], [8.02, 2.003, -5.666], [6.015, 2.005, -4.253], [6.015, 6.015, -4.253], [2.005, 2.005, -4.253], [2.005, 6.015, -4.253], [6.015, 4.01, -2.835], [6.015, 0.0, -2.835], [2.005, 4.01, -2.835], [2.005, 0.0, -2.835], [0.0, 0.0, -1.418], [0.0, 4.01, -1.418], [4.01, 0.0, -1.418], [4.01, 4.01, -1.418], [0.0, 2.005, 0.0], [0.0, 6.015, 0.0], [4.01, 2.005, 0.0], [4.01, 6.015, 0.0], [2.005, 6.015, 1.418], [2.005, 2.005, 1.418], [6.015, 6.015, 1.418], [6.015, 2.005, 1.418], [2.005, 0.0, 2.835], [2.005, 4.01, 2.835], [6.015, 0.0, 2.835], [6.015, 4.01, 2.835], [4.01, 4.01, 4.253], [4.01, 0.0, 4.253], [8.019, 4.01, 4.253], [8.019, 0.0, 4.253], [4.008, 6.014, 5.666], [4.008, 2.005, 5.666], [8.018, 6.014, 5.665], [8.018, 2.005, 5.665], [6.013, 2.006, 7.102], [2.002, 2.007, 7.102], [2.002, 6.016, 7.102], [6.013, 6.016, 7.102], [6.011, 8.02, 8.509], [6.011, 4.01, 8.509], [2.003, 4.01, 8.509], [2.003, 8.02, 8.509], [-0.003, 4.016, 9.944], [-0.003, 0.006, 9.944], [4.006, 0.007, 9.945], [4.006, 4.016, 9.945], [8.008, 6.02, 11.368], [3.998, 6.02, 11.369], [8.008, 2.01, 11.368], [3.998, 2.01, 11.369], [6.001, 6.006, 12.853], [6.001, 1.996, 12.853], [1.991, 1.996, 12.853], [1.991, 6.006, 12.853], [6.002, 8.01, 14.302], [6.002, 4.001, 14.302], [1.992, 4.001, 14.302], [1.992, 8.01, 14.302], [3.997, 6.002, 14.318], [3.997, 1.992, 14.318], [8.007, 1.992, 14.318], [8.007, 6.002, 14.318], [3.997, 3.997, 15.903], [8.006, 3.997, 15.903], [8.006, 8.007, 15.903], [3.997, 8.007, 15.903], [3.996, 1.993, 17.456], [3.996, 6.003, 17.456], [8.006, 1.993, 17.456], [8.006, 6.003, 17.456], [6.002, 8.008, 17.463], [6.002, 3.998, 17.463], [1.992, 8.008, 17.463], [1.992, 3.998, 17.463], [1.991, 6.003, 19.019], [1.991, 1.993, 19.019], [6.0, 6.003, 19.019], [6.0, 1.993, 19.019], [1.99, 8.008, 20.578], [1.99, 3.999, 20.578], [6.0, 8.008, 20.578], [6.0, 3.999, 20.578], [3.995, 6.005, 20.573], [3.995, 1.995, 20.573], [8.005, 6.005, 20.573], [8.005, 1.995, 20.573]]}, "structure_relaxed_in_r2scan": {"lattice_angstrom": [[8.019, 0.0, 0.0], [0.0, 8.019, 0.0], [1.992, -2.016, 38.032]], "species": ["Pt", "Pt", "Pt", "Pt", "Al", "Al", "Al", "Al", "Al", "Al", "Al", "Al", "Pt", "Pt", "Pt", "Pt", "As", "As", "As", "As", "Ga", "Ga", "Ga", "Ga", "As", "As", "As", "As", "Ga", "Ga", "Ga", "Ga", "As", "As", "As", "As", "Ga", "Ga", "Ga", "Ga", "As", "As", "As", "As", "Ga", "Ga", "Ga", "Ga", "As", "As", "As", "As", "Ga", "Ga", "Ga", "Ga", "As", "As", "As", "As", "Ga", "Ga", "Ga", "Ga", "As", "As", "As", "As", "Ga", "Ga", "Ga", "Ga", "As", "As", "As", "As", "Ga", "Ga", "Ga", "Ga", "As", "As", "As", "As", "Pt", "Pt", "Pt", "Pt", "Al", "Al", "Al", "Al", "Al", "Al", "Al", "Al", "Pt", "Pt", "Pt", "Pt", "Al", "Al", "Al", "Al", "Al", "Al", "Al", "Al", "Pt", "Pt", "Pt", "Pt", "Al", "Al", "Al", "Al", "Al", "Al", "Al", "Al"], "cartesian_positions_angstrom": [[6.011, 6.013, -15.869], [2.002, 6.013, -15.869], [6.011, 2.003, -15.869], [2.002, 2.003, -15.869], [-0.003, 6.014, -14.282], [4.006, 6.014, -14.282], [4.006, 2.004, -14.282], [-0.003, 2.004, -14.282], [2.002, 4.009, -14.319], [2.002, 8.018, -14.319], [6.012, 8.018, -14.319], [6.012, 4.009, -14.319], [-0.002, 8.019, -12.829], [-0.002, 4.009, -12.829], [4.008, 4.009, -12.829], [4.008, 8.019, -12.829], [0.002, 2.004, -11.358], [0.002, 6.014, -11.358], [4.012, 2.004, -11.357], [4.012, 6.014, -11.357], [2.007, 2.005, -9.953], [6.017, 6.015, -9.953], [6.017, 2.005, -9.953], [2.007, 6.015, -9.953], [2.006, 8.02, -8.523], [6.016, 4.01, -8.523], [2.006, 4.01, -8.523], [6.016, 8.02, -8.523], [0.001, 0.0, -7.1], [0.001, 4.01, -7.1], [4.011, 0.0, -7.1], [4.011, 4.01, -7.1], [4.01, 6.015, -5.677], [4.01, 2.005, -5.677], [8.02, 6.015, -5.677], [8.02, 2.005, -5.677], [6.015, 2.005, -4.253], [6.015, 6.015, -4.253], [2.005, 2.005, -4.253], [2.005, 6.015, -4.253], [6.015, 4.01, -2.835], [6.015, 0.0, -2.835], [2.005, 4.01, -2.835], [2.005, 0.0, -2.835], [0.0, 0.0, -1.418], [0.0, 4.01, -1.418], [4.01, 0.0, -1.418], [4.01, 4.01, -1.418], [0.0, 2.005, 0.0], [0.0, 6.015, 0.0], [4.01, 2.005, 0.0], [4.01, 6.015, 0.0], [2.005, 6.015, 1.418], [2.005, 2.005, 1.418], [6.015, 6.015, 1.418], [6.015, 2.005, 1.418], [2.005, 0.0, 2.835], [2.005, 4.01, 2.835], [6.015, 0.0, 2.835], [6.015, 4.01, 2.835], [4.01, 4.01, 4.253], [4.01, 0.0, 4.253], [8.019, 4.01, 4.253], [8.019, 0.0, 4.253], [4.007, 6.015, 5.679], [4.007, 2.005, 5.679], [8.017, 6.015, 5.679], [8.017, 2.005, 5.679], [6.012, 2.005, 7.103], [2.002, 2.005, 7.103], [2.002, 6.015, 7.103], [6.012, 6.015, 7.103], [6.009, 8.02, 8.527], [6.009, 4.01, 8.527], [1.999, 4.01, 8.527], [1.999, 8.02, 8.527], [-0.006, 4.012, 9.958], [-0.006, 0.002, 9.958], [4.004, 0.002, 9.958], [4.004, 4.012, 9.958], [8.007, 6.016, 11.364], [3.997, 6.016, 11.364], [8.007, 2.006, 11.364], [3.997, 2.006, 11.364], [6.002, 6.003, 12.836], [6.002, 1.993, 12.836], [1.992, 1.993, 12.836], [1.992, 6.003, 12.836], [6.001, 8.007, 14.327], [6.001, 3.997, 14.327], [1.991, 3.997, 14.327], [1.991, 8.007, 14.327], [3.997, 6.0, 14.288], [3.997, 1.99, 14.288], [8.007, 1.99, 14.288], [8.007, 6.0, 14.288], [3.996, 3.995, 15.877], [8.006, 3.995, 15.877], [8.006, 8.004, 15.877], [3.996, 8.004, 15.877], [3.995, 1.99, 17.475], [3.995, 6.0, 17.475], [8.004, 1.99, 17.475], [8.004, 6.0, 17.475], [6.0, 8.005, 17.424], [6.0, 3.996, 17.424], [1.991, 8.005, 17.424], [1.991, 3.996, 17.424], [1.99, 6.0, 19.02], [1.99, 1.991, 19.02], [5.999, 6.0, 19.02], [5.999, 1.991, 19.02], [1.989, 8.006, 20.566], [1.989, 3.996, 20.566], [5.998, 8.006, 20.566], [5.998, 3.996, 20.566], [3.994, 6.002, 20.616], [3.994, 1.992, 20.616], [8.004, 6.002, 20.616], [8.004, 1.992, 20.616]]}}, {"contact_face": "(110)", "contact_strains_percent": [1.9, -4.0], "area_angstrom2": 96.5, "formula": "Al54As50Ga48Pt28", "electron_barrier_eV": 0.78, "hole_barrier_eV": 0.44, "interface_energy_J_per_m2": 1.05, "rough_electron_barriers_at_the_semiconductors_upper_and_lower_faces_from_the_field_in_its_middle_eV": [0.96, 0.61], "k_mesh": [4, 2, 1], "largest_force_eV_per_angstrom": 0.035, "relaxation_settled": true, "thickest_mixed_layer_angstrom": 0.0, "contact_atoms": 82, "contact_atoms_over_3.6_angstrom_from_the_semiconductors": 58, "structure_from_the_learned_potential": {"lattice_angstrom": [[8.019, 0.0, 0.0], [0.0, 12.029, 0.0], [1.988, -3.449, 37.858]], "species": ["Al", "Al", "Pt", "Pt", "Al", "Al", "Pt", "Al", "Al", "Pt", "Al", "Al", "Al", "Al", "Pt", "Pt", "Al", "Al", "Pt", "Pt", "Al", "Al", "As", "As", "As", "As", "Ga", "Ga", "Ga", "Ga", "Ga", "Ga", "As", "As", "As", "As", "As", "As", "Ga", "Ga", "Ga", "Ga", "Ga", "Ga", "As", "As", "As", "As", "As", "As", "Ga", "Ga", "Ga", "Ga", "Ga", "Ga", "As", "As", "As", "As", "As", "As", "Ga", "Ga", "Ga", "Ga", "Ga", "Ga", "As", "As", "As", "As", "As", "As", "Ga", "Ga", "Ga", "Ga", "Ga", "Ga", "As", "As", "As", "As", "As", "As", "Ga", "Ga", "Ga", "Ga", "Ga", "Ga", "As", "As", "As", "As", "As", "As", "Ga", "Ga", "Ga", "Ga", "Ga", "Ga", "As", "As", "As", "As", "As", "As", "Ga", "Ga", "Ga", "Ga", "Ga", "Ga", "As", "As", "As", "As", "Pt", "Pt", "Al", "Al", "Al", "Al", "Al", "Al", "Al", "Al", "Pt", "Pt", "Al", "Al", "Al", "Al", "Pt", "Pt", "Pt", "Pt", "Al", "Al", "Al", "Al", "Al", "Al", "Al", "Al", "Al", "Al", "Al", "Al", "Pt", "Pt", "Pt", "Pt", "Al", "Al", "Al", "Al", "Al", "Al", "Al", "Al", "Pt", "Pt", "Pt", "Pt", "Al", "Al", "Al", "Al", "Al", "Al", "Al", "Al", "Pt", "Pt", "Pt", "Pt"], "cartesian_positions_angstrom": [[6.011, 9.944, -14.856], [2.002, 9.944, -14.856], [4.006, 8.422, -14.834], [8.016, 8.422, -14.834], [6.012, 6.877, -14.689], [2.003, 6.877, -14.689], [4.006, 2.399, -14.647], [6.012, 0.824, -14.678], [2.003, 0.824, -14.678], [8.016, 2.399, -14.647], [6.012, 4.006, -14.602], [2.002, 4.006, -14.602], [4.009, 0.492, -12.828], [8.018, 0.492, -12.828], [2.003, 11.088, -12.703], [6.012, 11.088, -12.703], [4.006, 4.065, -12.582], [8.016, 4.065, -12.582], [2.0, 5.631, -12.52], [6.01, 5.631, -12.52], [4.007, 7.179, -12.563], [8.017, 7.179, -12.563], [4.012, 9.598, -11.654], [0.002, 9.598, -11.654], [0.0, 2.146, -11.043], [4.01, 2.146, -11.043], [6.011, 5.946, -10.11], [2.001, 5.946, -10.11], [6.016, 10.036, -10.076], [2.006, 10.036, -10.076], [2.005, 2.057, -9.699], [6.015, 2.057, -9.699], [6.016, 7.976, -8.66], [2.006, 7.976, -8.66], [6.018, 11.962, -8.504], [2.009, 11.962, -8.504], [6.016, 4.114, -8.425], [2.006, 4.114, -8.425], [0.001, 8.007, -7.18], [4.011, 8.007, -7.18], [0.003, 11.975, -7.081], [4.013, 11.975, -7.081], [4.011, 4.059, -7.023], [0.001, 4.059, -7.023], [4.011, 1.989, -5.685], [4.01, 6.062, -5.659], [4.01, 9.98, -5.684], [8.02, 1.989, -5.685], [8.02, 6.062, -5.659], [8.02, 9.98, -5.684], [6.015, 10.024, -4.253], [6.015, 2.005, -4.253], [6.015, 6.015, -4.253], [2.005, 10.024, -4.253], [2.005, 2.005, -4.253], [2.005, 6.015, -4.253], [6.015, 0.0, -2.835], [6.015, 4.01, -2.835], [6.015, 8.019, -2.835], [2.005, 12.029, -2.835], [2.005, 4.01, -2.835], [2.005, 8.019, -2.835], [0.0, 8.019, -1.418], [0.0, 0.0, -1.418], [0.0, 4.01, -1.418], [4.01, 8.019, -1.418], [4.01, 0.0, -1.418], [4.01, 4.01, -1.418], [0.0, 10.024, 0.0], [0.0, 2.005, 0.0], [0.0, 6.015, 0.0], [4.01, 10.024, 0.0], [4.01, 2.005, 0.0], [4.01, 6.015, 0.0], [2.005, 6.015, 1.418], [2.005, 10.024, 1.418], [2.005, 2.005, 1.418], [6.015, 6.015, 1.418], [6.015, 10.024, 1.418], [6.015, 2.005, 1.418], [2.005, 8.019, 2.835], [2.005, 12.029, 2.835], [2.005, 4.01, 2.835], [6.015, 8.019, 2.835], [6.015, 12.029, 2.835], [6.015, 4.01, 2.835], [4.01, 4.01, 4.253], [4.01, 8.019, 4.253], [4.01, 0.0, 4.253], [8.019, 4.01, 4.253], [8.019, 8.019, 4.253], [8.019, 0.0, 4.253], [4.008, 5.972, 5.673], [4.01, 10.066, 5.673], [4.005, 2.005, 5.676], [8.018, 5.972, 5.673], [8.02, 10.066, 5.673], [8.015, 2.005, 5.676], [2.003, 5.912, 7.092], [6.013, 5.912, 7.092], [6.014, 10.132, 7.092], [2.005, 10.133, 7.092], [1.999, 2.008, 7.106], [6.009, 2.008, 7.106], [2.017, 8.022, 8.297], [6.027, 8.022, 8.297], [1.995, 0.084, 8.621], [5.998, 3.929, 8.623], [1.988, 3.929, 8.623], [6.004, 0.084, 8.621], [0.014, 8.021, 9.632], [4.024, 8.021, 9.632], [8.006, 0.372, 10.114], [3.988, 3.643, 10.118], [3.996, 0.372, 10.114], [7.997, 3.643, 10.118], [4.029, 6.025, 11.045], [0.019, 6.025, 11.045], [4.02, 10.014, 11.05], [0.01, 10.014, 11.05], [3.988, 2.001, 12.13], [7.998, 2.001, 12.13], [2.003, 9.622, 12.603], [2.007, 6.412, 12.596], [6.016, 6.412, 12.596], [6.012, 9.622, 12.603], [1.983, 3.437, 12.617], [5.992, 3.437, 12.617], [1.983, 0.563, 12.621], [5.993, 0.563, 12.621], [3.994, 8.015, 12.816], [8.003, 8.015, 12.816], [3.992, 3.395, 14.587], [8.002, 3.395, 14.588], [3.992, 0.599, 14.59], [8.002, 0.599, 14.59], [1.99, 11.096, 14.645], [6.0, 11.096, 14.645], [1.989, 4.932, 14.635], [5.999, 4.932, 14.635], [8.006, 9.511, 14.777], [3.996, 9.511, 14.777], [3.996, 6.521, 14.774], [8.006, 6.521, 14.774], [1.99, 6.439, 16.788], [1.986, 0.443, 16.794], [6.0, 6.439, 16.788], [5.996, 0.443, 16.794], [5.995, 3.545, 16.772], [5.999, 9.602, 16.806], [1.986, 3.545, 16.772], [1.989, 9.602, 16.806], [8.001, 1.991, 16.752], [8.003, 8.021, 16.848], [3.991, 1.991, 16.752], [3.993, 8.021, 16.848], [8.001, 3.42, 18.895], [8.002, 9.498, 18.918], [3.991, 3.42, 18.895], [3.992, 9.498, 18.918], [3.991, 0.577, 18.917], [3.991, 6.541, 18.909], [8.001, 0.577, 18.917], [8.001, 6.541, 18.909], [5.996, 11.051, 18.949], [5.996, 4.978, 18.906], [1.986, 11.051, 18.949], [1.986, 4.978, 18.906], [5.996, 0.432, 21.104], [5.995, 6.496, 20.952], [1.986, 0.432, 21.104], [1.986, 6.496, 20.952], [1.985, 9.58, 21.058], [1.986, 3.532, 21.003], [5.995, 9.58, 21.058], [5.996, 3.532, 21.003], [3.99, 8.038, 21.005], [3.991, 1.988, 21.065], [8.0, 8.038, 21.005], [8.0, 1.988, 21.065]]}, "structure_relaxed_in_r2scan": {"lattice_angstrom": [[8.019, 0.0, 0.0], [0.0, 12.029, 0.0], [1.992, -3.511, 37.85]], "species": ["Al", "Al", "Pt", "Pt", "Al", "Al", "Pt", "Al", "Al", "Pt", "Al", "Al", "Al", "Al", "Pt", "Pt", "Al", "Al", "Pt", "Pt", "Al", "Al", "As", "As", "As", "As", "Ga", "Ga", "Ga", "Ga", "Ga", "Ga", "As", "As", "As", "As", "As", "As", "Ga", "Ga", "Ga", "Ga", "Ga", "Ga", "As", "As", "As", "As", "As", "As", "Ga", "Ga", "Ga", "Ga", "Ga", "Ga", "As", "As", "As", "As", "As", "As", "Ga", "Ga", "Ga", "Ga", "Ga", "Ga", "As", "As", "As", "As", "As", "As", "Ga", "Ga", "Ga", "Ga", "Ga", "Ga", "As", "As", "As", "As", "As", "As", "Ga", "Ga", "Ga", "Ga", "Ga", "Ga", "As", "As", "As", "As", "As", "As", "Ga", "Ga", "Ga", "Ga", "Ga", "Ga", "As", "As", "As", "As", "As", "As", "Ga", "Ga", "Ga", "Ga", "Ga", "Ga", "As", "As", "As", "As", "Pt", "Pt", "Al", "Al", "Al", "Al", "Al", "Al", "Al", "Al", "Pt", "Pt", "Al", "Al", "Al", "Al", "Pt", "Pt", "Pt", "Pt", "Al", "Al", "Al", "Al", "Al", "Al", "Al", "Al", "Al", "Al", "Al", "Al", "Pt", "Pt", "Pt", "Pt", "Al", "Al", "Al", "Al", "Al", "Al", "Al", "Al", "Pt", "Pt", "Pt", "Pt", "Al", "Al", "Al", "Al", "Al", "Al", "Al", "Al", "Pt", "Pt", "Pt", "Pt"], "cartesian_positions_angstrom": [[6.012, 10.039, -14.912], [2.002, 10.039, -14.912], [4.007, 8.537, -14.773], [8.017, 8.537, -14.773], [6.012, 6.959, -14.632], [2.002, 6.959, -14.632], [4.007, 2.472, -14.666], [6.012, 0.884, -14.729], [2.002, 0.884, -14.729], [8.017, 2.472, -14.666], [6.012, 4.101, -14.56], [2.002, 4.101, -14.56], [4.006, 0.549, -12.889], [8.016, 0.549, -12.889], [2.001, 11.175, -12.769], [6.011, 11.175, -12.769], [4.007, 4.112, -12.588], [8.017, 4.112, -12.588], [2.002, 5.67, -12.502], [6.012, 5.67, -12.502], [4.007, 7.22, -12.53], [8.017, 7.22, -12.53], [4.009, 9.641, -11.609], [-0.001, 9.641, -11.609], [-0.002, 2.163, -11.075], [4.008, 2.163, -11.075], [6.014, 5.956, -10.088], [2.004, 5.956, -10.088], [6.014, 9.959, -10.063], [2.004, 9.959, -10.063], [2.004, 2.038, -9.728], [6.013, 2.038, -9.728], [6.014, 7.955, -8.59], [2.005, 7.955, -8.59], [6.014, 11.937, -8.544], [2.004, 11.937, -8.544], [6.014, 4.089, -8.424], [2.005, 4.089, -8.424], [-0.0, 7.995, -7.138], [4.01, 7.995, -7.138], [-0.001, 11.964, -7.115], [4.009, 11.964, -7.115], [4.01, 4.036, -7.026], [-0.0, 4.036, -7.026], [4.01, 1.969, -5.694], [4.01, 6.038, -5.65], [4.01, 9.987, -5.682], [8.019, 1.969, -5.694], [8.02, 6.038, -5.65], [8.019, 9.986, -5.682], [6.015, 10.024, -4.253], [6.015, 2.005, -4.253], [6.015, 6.015, -4.253], [2.005, 10.024, -4.253], [2.005, 2.005, -4.253], [2.005, 6.015, -4.253], [6.015, 0.0, -2.835], [6.015, 4.01, -2.835], [6.015, 8.019, -2.835], [2.005, 12.029, -2.835], [2.005, 4.01, -2.835], [2.005, 8.019, -2.835], [0.0, 8.019, -1.418], [0.0, 0.0, -1.418], [0.0, 4.01, -1.418], [4.01, 8.019, -1.418], [4.01, 0.0, -1.418], [4.01, 4.01, -1.418], [0.0, 10.024, 0.0], [0.0, 2.005, 0.0], [0.0, 6.015, 0.0], [4.01, 10.024, 0.0], [4.01, 2.005, 0.0], [4.01, 6.015, 0.0], [2.005, 6.015, 1.418], [2.005, 10.024, 1.418], [2.005, 2.005, 1.418], [6.015, 6.015, 1.418], [6.015, 10.024, 1.418], [6.015, 2.005, 1.418], [2.005, 8.019, 2.835], [2.005, 12.029, 2.835], [2.005, 4.01, 2.835], [6.015, 8.019, 2.835], [6.015, 12.029, 2.835], [6.015, 4.01, 2.835], [4.01, 4.01, 4.253], [4.01, 8.019, 4.253], [4.01, 0.0, 4.253], [8.019, 4.01, 4.253], [8.019, 8.019, 4.253], [8.019, 0.0, 4.253], [4.006, 5.972, 5.668], [4.007, 10.067, 5.667], [4.007, 2.005, 5.682], [8.016, 5.972, 5.668], [8.016, 10.067, 5.667], [8.016, 2.005, 5.682], [2.001, 5.895, 7.086], [6.011, 5.895, 7.086], [6.011, 10.144, 7.085], [2.001, 10.145, 7.085], [2.001, 2.007, 7.12], [6.011, 2.007, 7.12], [2.001, 8.021, 8.261], [6.011, 8.021, 8.261], [1.998, 0.078, 8.636], [6.007, 3.933, 8.636], [1.997, 3.933, 8.636], [6.008, 0.078, 8.636], [-0.004, 8.022, 9.589], [4.006, 8.022, 9.589], [8.012, 0.355, 10.149], [4.001, 3.652, 10.151], [4.002, 0.355, 10.149], [8.01, 3.652, 10.151], [4.005, 6.059, 11.027], [-0.005, 6.059, 11.027], [4.004, 9.985, 11.031], [-0.006, 9.985, 11.031], [3.998, 1.996, 12.156], [8.008, 1.996, 12.156], [1.996, 9.606, 12.598], [1.996, 6.418, 12.585], [6.006, 6.418, 12.585], [6.006, 9.606, 12.598], [1.992, 3.472, 12.59], [6.002, 3.472, 12.59], [1.992, 0.523, 12.609], [6.002, 0.523, 12.609], [3.997, 8.019, 12.831], [8.007, 8.019, 12.831], [3.997, 3.381, 14.574], [8.007, 3.381, 14.574], [3.997, 0.614, 14.568], [8.007, 0.614, 14.568], [1.992, 11.102, 14.669], [6.002, 11.102, 14.669], [1.992, 4.915, 14.64], [6.002, 4.915, 14.64], [8.007, 9.508, 14.772], [3.997, 9.508, 14.772], [3.997, 6.509, 14.76], [8.007, 6.509, 14.76], [1.991, 6.418, 16.776], [1.991, 0.44, 16.796], [6.001, 6.418, 16.776], [6.0, 0.44, 16.796], [6.0, 3.535, 16.753], [6.001, 9.61, 16.808], [1.991, 3.535, 16.753], [1.991, 9.61, 16.808], [8.005, 1.981, 16.759], [8.006, 8.014, 16.843], [3.996, 1.981, 16.759], [3.996, 8.014, 16.843], [8.004, 3.399, 18.908], [8.004, 9.51, 18.888], [3.994, 3.399, 18.908], [3.995, 9.51, 18.888], [3.995, 0.612, 18.944], [3.994, 6.522, 18.9], [8.004, 0.612, 18.944], [8.004, 6.522, 18.9], [6.0, 11.076, 18.967], [5.999, 4.954, 18.908], [1.99, 11.076, 18.967], [1.99, 4.954, 18.908], [5.999, 0.46, 21.117], [5.999, 6.5, 20.951], [1.989, 0.46, 21.117], [1.989, 6.5, 20.951], [1.989, 9.574, 21.057], [1.989, 3.581, 21.056], [5.999, 9.574, 21.057], [5.999, 3.581, 21.056], [3.994, 8.041, 20.948], [3.994, 2.028, 21.105], [8.004, 8.041, 20.948], [8.004, 2.028, 21.105]]}}, {"contact_face": "(110)", "contact_strains_percent": [1.9, -4.0], "area_angstrom2": 96.5, "formula": "Al55As53Ga49Pt28", "electron_barrier_eV": 0.83, "hole_barrier_eV": 0.39, "interface_energy_J_per_m2": 1.14, "k_mesh": [6, 2, 1], "largest_force_eV_per_angstrom": 0.081, "relaxation_settled": true, "thickest_mixed_layer_angstrom": 0.0, "contact_atoms": 83, "contact_atoms_over_3.6_angstrom_from_the_semiconductors": 58, "structure_from_the_learned_potential": {"lattice_angstrom": [[4.01, 4.01, 0.0], [-12.029, 12.029, 0.0], [-0.335, 1.785, 39.038]], "species": ["Al", "Al", "Pt", "Al", "Pt", "Al", "Pt", "Al", "Al", "Al", "Pt", "Al", "Al", "Al", "Al", "Pt", "Pt", "Pt", "Al", "Al", "Pt", "Al", "Al", "As", "As", "As", "As", "As", "As", "Ga", "Ga", "Ga", "Ga", "Ga", "Ga", "As", "As", "As", "As", "As", "As", "Ga", "Ga", "Ga", "Ga", "Ga", "Ga", "As", "As", "As", "As", "As", "As", "Ga", "Ga", "Ga", "Ga", "Ga", "Ga", "As", "As", "As", "As", "As", "As", "Ga", "Ga", "Ga", "Ga", "Ga", "Ga", "As", "As", "As", "As", "As", "As", "Ga", "Ga", "Ga", "Ga", "Ga", "Ga", "As", "As", "As", "As", "As", "As", "Ga", "Ga", "Ga", "Ga", "Ga", "Ga", "As", "As", "As", "As", "As", "As", "Ga", "Ga", "Ga", "Ga", "Ga", "Ga", "As", "As", "As", "As", "As", "As", "Ga", "Ga", "Ga", "Ga", "Ga", "Ga", "As", "As", "Ga", "As", "As", "As", "Al", "Al", "Pt", "Al", "Pt", "Al", "Al", "Pt", "Pt", "Al", "Al", "Al", "Al", "Pt", "Pt", "Al", "Al", "Pt", "Al", "Pt", "Al", "Al", "Al", "Al", "Al", "Al", "Al", "Al", "Al", "Al", "Al", "Al", "Pt", "Pt", "Pt", "Pt", "Al", "Al", "Al", "Al", "Al", "Al", "Al", "Al", "Pt", "Pt", "Pt", "Pt", "Al", "Al", "Al", "Al", "Al", "Al", "Al", "Al", "Pt", "Pt", "Pt", "Pt"], "cartesian_positions_angstrom": [[-0.648, 1.823, -15.318], [-6.618, 7.762, -15.321], [-2.131, 9.278, -15.39], [-4.607, 9.726, -15.294], [0.886, 6.342, -15.245], [1.351, 3.847, -15.242], [-8.102, 15.402, -15.14], [-7.601, 12.868, -15.129], [-3.614, 4.848, -15.19], [-1.627, 6.797, -15.16], [-5.125, 12.236, -15.093], [-9.54, 10.79, -14.998], [-9.395, 14.214, -13.394], [-6.346, 10.813, -13.397], [-0.26, 5.189, -13.287], [0.194, 2.787, -13.252], [-5.452, 8.475, -13.255], [-8.562, 11.915, -12.959], [-2.356, 3.373, -13.031], [-2.822, 8.426, -13.071], [-2.69, 5.898, -12.994], [-11.155, 11.937, -12.807], [-7.902, 8.159, -12.807], [-5.092, 6.105, -12.277], [-4.324, 10.064, -11.473], [-7.974, 13.904, -11.327], [-8.195, 10.066, -11.303], [0.41, 6.233, -11.22], [0.152, 1.638, -11.112], [-1.963, 6.092, -10.486], [-2.147, 10.041, -10.039], [-6.194, 10.056, -9.88], [-9.898, 14.059, -9.8], [-6.066, 14.028, -9.775], [-1.795, 1.929, -9.707], [-2.042, 7.962, -8.732], [-1.945, 4.147, -8.675], [-6.056, 8.001, -8.555], [-6.037, 12.006, -8.419], [-10.014, 12.032, -8.398], [2.031, 3.97, -8.331], [-3.997, 4.038, -7.267], [-3.983, 7.985, -7.186], [-0.067, 4.083, -7.08], [-8.006, 7.975, -7.063], [-8.022, 11.995, -7.008], [-12.003, 12.038, -6.98], [-8.014, 9.98, -5.641], [-8.012, 14.016, -5.625], [-4.015, 5.996, -5.73], [-4.005, 9.968, -5.688], [-0.01, 2.054, -5.651], [-0.001, 6.092, -5.701], [-6.015, 6.015, -4.253], [-6.015, 10.024, -4.253], [-2.005, 2.005, -4.253], [-2.005, 6.015, -4.253], [-10.024, 10.024, -4.253], [-10.024, 14.034, -4.253], [-6.015, 8.019, -2.835], [-6.015, 12.029, -2.835], [-2.005, 4.01, -2.835], [-2.005, 8.019, -2.835], [-10.024, 12.029, -2.835], [2.005, 4.01, -2.835], [-4.01, 4.01, -1.418], [-4.01, 8.019, -1.418], [0.0, 0.0, -1.418], [0.0, 4.01, -1.418], [-8.019, 8.019, -1.418], [-8.019, 12.029, -1.418], [-4.01, 6.015, 0.0], [-4.01, 10.024, 0.0], [0.0, 2.005, 0.0], [0.0, 6.015, 0.0], [-8.019, 10.024, 0.0], [-8.019, 14.034, 0.0], [-2.005, 2.005, 1.418], [-2.005, 6.015, 1.418], [-10.024, 10.024, 1.418], [2.005, 2.005, 1.418], [-6.015, 6.015, 1.418], [-6.015, 10.024, 1.418], [-2.005, 4.01, 2.835], [-2.005, 8.019, 2.835], [-10.024, 12.029, 2.835], [2.005, 4.01, 2.835], [-6.015, 8.019, 2.835], [-6.015, 12.029, 2.835], [0.0, 0.0, 4.253], [0.0, 4.01, 4.253], [-8.019, 8.019, 4.253], [-8.019, 12.029, 4.253], [-4.01, 4.01, 4.253], [-4.01, 8.019, 4.253], [-0.054, 2.002, 5.67], [-0.001, 6.029, 5.701], [-8.016, 10.021, 5.654], [-8.028, 14.031, 5.634], [-3.99, 6.019, 5.706], [-3.972, 10.014, 5.675], [-10.051, 14.021, 7.007], [-6.03, 14.019, 7.042], [-5.995, 10.027, 7.049], [-2.031, 2.02, 7.168], [-1.98, 10.005, 7.146], [-1.986, 6.074, 7.156], [-10.036, 12.022, 8.411], [1.954, 3.918, 8.485], [-6.055, 12.026, 8.453], [-6.021, 8.047, 8.488], [-1.981, 4.085, 8.593], [-1.961, 8.046, 8.683], [-8.02, 15.923, 9.8], [-8.058, 8.082, 9.85], [-8.078, 11.956, 9.867], [-4.076, 8.133, 9.988], [0.014, 3.994, 10.053], [-3.912, 4.043, 10.143], [-7.828, 13.956, 11.211], [-0.511, 1.801, 11.241], [0.939, 5.975, 11.291], [-4.221, 10.195, 11.372], [-8.034, 10.02, 11.403], [-4.215, 6.169, 11.53], [-2.343, 9.916, 12.892], [-6.109, 13.205, 12.921], [-6.088, 10.633, 13.037], [2.576, 4.259, 13.272], [0.081, 4.634, 13.243], [-0.416, 7.115, 13.282], [-2.377, 5.028, 13.271], [-8.942, 13.813, 13.372], [-2.857, 7.476, 13.291], [0.671, 2.185, 13.443], [-8.387, 11.387, 13.513], [-5.112, 8.463, 13.58], [-4.958, 11.557, 15.105], [-6.414, 7.118, 15.198], [-9.541, 10.101, 15.295], [-7.032, 9.629, 15.259], [-0.93, 3.588, 15.363], [-3.43, 4.092, 15.348], [-9.977, 12.663, 15.415], [-0.444, 1.091, 15.417], [1.062, 5.589, 15.385], [-1.95, 8.598, 15.353], [-7.987, 14.643, 15.488], [-3.918, 6.566, 15.419], [2.561, 4.08, 17.537], [-0.438, 7.114, 17.469], [-3.457, 10.158, 17.349], [-6.466, 13.108, 17.461], [-2.438, 5.117, 17.473], [-5.461, 8.129, 17.366], [-8.493, 11.089, 17.437], [0.555, 2.086, 17.535], [-2.943, 7.642, 17.476], [-5.966, 10.629, 17.354], [-8.977, 13.589, 17.588], [0.057, 4.592, 17.48], [-0.941, 3.587, 19.591], [-3.94, 6.625, 19.576], [-6.971, 9.622, 19.492], [-9.968, 12.594, 19.695], [-1.93, 8.633, 19.577], [-4.958, 11.613, 19.5], [-7.966, 14.61, 19.676], [1.076, 5.624, 19.563], [-6.451, 7.122, 19.5], [-9.47, 10.1, 19.613], [-0.438, 1.078, 19.656], [-3.439, 4.117, 19.582], [-0.44, 7.117, 21.684], [-3.462, 10.116, 21.596], [-6.456, 13.107, 21.755], [2.589, 4.101, 21.79], [-5.427, 8.118, 21.611], [-8.496, 11.096, 21.788], [0.591, 2.098, 21.758], [-2.436, 5.136, 21.685], [-5.977, 10.608, 21.615], [-8.958, 13.607, 21.816], [0.088, 4.612, 21.653], [-2.931, 7.632, 21.715]]}, "structure_relaxed_in_r2scan": {"lattice_angstrom": [[4.01, 4.01, 0.0], [-12.029, 12.029, 0.0], [-0.3, 1.781, 38.967]], "species": ["Al", "Al", "Pt", "Al", "Pt", "Al", "Pt", "Al", "Al", "Al", "Pt", "Al", "Al", "Al", "Al", "Pt", "Pt", "Pt", "Al", "Al", "Pt", "Al", "Al", "As", "As", "As", "As", "As", "As", "Ga", "Ga", "Ga", "Ga", "Ga", "Ga", "As", "As", "As", "As", "As", "As", "Ga", "Ga", "Ga", "Ga", "Ga", "Ga", "As", "As", "As", "As", "As", "As", "Ga", "Ga", "Ga", "Ga", "Ga", "Ga", "As", "As", "As", "As", "As", "As", "Ga", "Ga", "Ga", "Ga", "Ga", "Ga", "As", "As", "As", "As", "As", "As", "Ga", "Ga", "Ga", "Ga", "Ga", "Ga", "As", "As", "As", "As", "As", "As", "Ga", "Ga", "Ga", "Ga", "Ga", "Ga", "As", "As", "As", "As", "As", "As", "Ga", "Ga", "Ga", "Ga", "Ga", "Ga", "As", "As", "As", "As", "As", "As", "Ga", "Ga", "Ga", "Ga", "Ga", "Ga", "As", "As", "Ga", "As", "As", "As", "Al", "Al", "Pt", "Al", "Pt", "Al", "Al", "Pt", "Pt", "Al", "Al", "Al", "Al", "Pt", "Pt", "Al", "Al", "Pt", "Al", "Pt", "Al", "Al", "Al", "Al", "Al", "Al", "Al", "Al", "Al", "Al", "Al", "Al", "Pt", "Pt", "Pt", "Pt", "Al", "Al", "Al", "Al", "Al", "Al", "Al", "Al", "Pt", "Pt", "Pt", "Pt", "Al", "Al", "Al", "Al", "Al", "Al", "Al", "Al", "Pt", "Pt", "Pt", "Pt"], "cartesian_positions_angstrom": [[-0.664, 1.83, -15.318], [-6.701, 7.748, -15.325], [-2.192, 9.268, -15.375], [-4.653, 9.722, -15.296], [0.875, 6.358, -15.213], [1.35, 3.866, -15.222], [-8.125, 15.414, -15.1], [-7.631, 12.885, -15.119], [-3.648, 4.853, -15.174], [-1.634, 6.804, -15.11], [-5.179, 12.212, -15.015], [-9.576, 10.788, -14.963], [-9.434, 14.212, -13.385], [-6.353, 10.724, -13.365], [-0.296, 5.203, -13.276], [0.154, 2.806, -13.263], [-5.436, 8.364, -13.297], [-8.56, 11.92, -12.96], [-2.375, 3.412, -13.021], [-2.774, 8.445, -13.02], [-2.734, 5.924, -12.996], [-11.157, 11.889, -12.769], [-7.892, 8.106, -12.793], [-5.077, 6.071, -12.19], [-4.278, 10.025, -11.45], [-7.98, 13.907, -11.316], [-8.163, 10.028, -11.302], [0.411, 6.266, -11.227], [0.164, 1.625, -11.118], [-1.966, 6.137, -10.479], [-2.171, 10.063, -9.978], [-6.173, 10.047, -9.879], [-9.892, 14.075, -9.808], [-6.056, 14.027, -9.785], [-1.792, 1.939, -9.717], [-2.039, 7.973, -8.694], [-1.94, 4.158, -8.678], [-6.041, 8.019, -8.521], [-6.023, 12.005, -8.431], [-10.005, 12.039, -8.414], [2.023, 3.982, -8.346], [-3.989, 4.035, -7.256], [-3.977, 7.989, -7.154], [-0.065, 4.083, -7.08], [-8.004, 7.982, -7.056], [-8.017, 11.998, -7.015], [-12.003, 12.039, -6.995], [-8.015, 9.986, -5.643], [-8.01, 14.02, -5.634], [-4.014, 5.993, -5.72], [-4.005, 9.977, -5.681], [-0.01, 2.053, -5.658], [0.004, 6.091, -5.697], [-6.015, 6.015, -4.253], [-6.015, 10.024, -4.253], [-2.005, 2.005, -4.253], [-2.005, 6.015, -4.253], [-10.024, 10.024, -4.253], [-10.024, 14.034, -4.253], [-6.015, 8.019, -2.835], [-6.015, 12.029, -2.835], [-2.005, 4.01, -2.835], [-2.005, 8.019, -2.835], [-10.024, 12.029, -2.835], [2.005, 4.01, -2.835], [-4.01, 4.01, -1.418], [-4.01, 8.019, -1.418], [0.0, 0.0, -1.418], [0.0, 4.01, -1.418], [-8.019, 8.019, -1.418], [-8.019, 12.029, -1.418], [-4.01, 6.015, 0.0], [-4.01, 10.024, 0.0], [0.0, 2.005, 0.0], [0.0, 6.015, 0.0], [-8.019, 10.024, 0.0], [-8.019, 14.034, 0.0], [-2.005, 2.005, 1.418], [-2.005, 6.015, 1.418], [-10.024, 10.024, 1.418], [2.005, 2.005, 1.418], [-6.015, 6.015, 1.418], [-6.015, 10.024, 1.418], [-2.005, 4.01, 2.835], [-2.005, 8.019, 2.835], [-10.024, 12.029, 2.835], [2.005, 4.01, 2.835], [-6.015, 8.019, 2.835], [-6.015, 12.029, 2.835], [0.0, 0.0, 4.253], [0.0, 4.01, 4.253], [-8.019, 8.019, 4.253], [-8.019, 12.029, 4.253], [-4.01, 4.01, 4.253], [-4.01, 8.019, 4.253], [-0.046, 2.002, 5.665], [0.003, 6.03, 5.691], [-8.021, 10.019, 5.665], [-8.023, 14.031, 5.642], [-4.003, 6.017, 5.701], [-3.978, 10.012, 5.68], [-10.045, 14.011, 7.011], [-6.031, 14.014, 7.062], [-5.999, 10.018, 7.06], [-2.019, 2.015, 7.154], [-1.988, 9.988, 7.148], [-1.991, 6.067, 7.128], [-10.042, 12.029, 8.429], [1.975, 3.924, 8.471], [-6.058, 12.011, 8.476], [-6.026, 8.026, 8.502], [-1.97, 4.078, 8.546], [-1.974, 8.017, 8.662], [-8.022, 15.951, 9.829], [-8.058, 8.065, 9.875], [-8.092, 11.95, 9.884], [-4.074, 8.085, 9.995], [0.023, 4.039, 10.015], [-3.906, 4.0, 10.087], [-7.821, 13.955, 11.223], [-0.52, 1.843, 11.265], [0.951, 5.982, 11.306], [-4.215, 10.142, 11.387], [-8.071, 10.022, 11.41], [-4.209, 6.092, 11.513], [-2.312, 9.955, 12.89], [-6.103, 13.208, 12.935], [-6.115, 10.627, 13.057], [2.56, 4.256, 13.285], [0.081, 4.617, 13.251], [-0.392, 7.096, 13.308], [-2.376, 5.042, 13.268], [-8.932, 13.815, 13.417], [-2.833, 7.498, 13.271], [0.672, 2.174, 13.473], [-8.392, 11.392, 13.556], [-5.086, 8.487, 13.589], [-4.972, 11.572, 15.102], [-6.403, 7.145, 15.165], [-9.558, 10.102, 15.304], [-7.053, 9.629, 15.28], [-0.935, 3.576, 15.348], [-3.427, 4.124, 15.331], [-9.991, 12.653, 15.444], [-0.454, 1.075, 15.415], [1.058, 5.607, 15.375], [-1.934, 8.63, 15.322], [-7.999, 14.64, 15.532], [-3.914, 6.589, 15.412], [2.545, 4.089, 17.536], [-0.431, 7.138, 17.447], [-3.466, 10.194, 17.305], [-6.476, 13.107, 17.455], [-2.444, 5.148, 17.459], [-5.462, 8.151, 17.342], [-8.5, 11.09, 17.428], [0.541, 2.104, 17.509], [-2.939, 7.682, 17.446], [-5.982, 10.638, 17.339], [-8.992, 13.593, 17.614], [0.041, 4.606, 17.451], [-0.958, 3.604, 19.558], [-3.93, 6.651, 19.552], [-6.98, 9.602, 19.447], [-9.988, 12.574, 19.708], [-1.909, 8.643, 19.557], [-4.946, 11.607, 19.47], [-7.97, 14.635, 19.684], [1.077, 5.656, 19.528], [-6.438, 7.123, 19.454], [-9.478, 10.081, 19.61], [-0.443, 1.106, 19.638], [-3.439, 4.147, 19.566], [-0.433, 7.128, 21.654], [-3.481, 10.12, 21.521], [-6.479, 13.096, 21.74], [2.599, 4.098, 21.77], [-5.433, 8.102, 21.575], [-8.528, 11.097, 21.793], [0.601, 2.099, 21.739], [-2.423, 5.161, 21.642], [-6.003, 10.597, 21.571], [-8.961, 13.61, 21.797], [0.108, 4.619, 21.611], [-2.926, 7.663, 21.704]]}}], "notes_on_the_results": {"notes": ["in cells 1 and 3 the two interfaces together are rich in the semiconductor's anions, as the search could choose among a face's endings and add atoms; a real contact with fewer to draw on could have another barrier", "the search could add or remove atoms at the chemical potentials given, as if from a reservoir, and the interface energy includes what that gained; had the two crystals been their only source, with pure elements left over, the same cells would give 1.45 J/m², or less if those elements reacted in turn", "the calculated gap is 0.2 to 0.4 eV narrower than the measured one"]}, "run_times": ["structure search with the learned potential PET-MAD, 4 runs (120 to 185 atoms): 537 to 841 s each on 16 vCPUs (AMD EPYC, Intel Xeon).", "r²SCAN relaxation in our DFT code, 3 runs (120 to 185 atoms): 100 to 274 s each on 16 vCPUs (AMD EPYC, Intel Xeon).", "r²SCAN single point in our DFT code (120 atoms): 633 s on 16 vCPUs (AMD EPYC).", "r²SCAN single point in our DFT code, 2 runs (180 to 185 atoms): 91 to 174 s each on 60 vCPUs (AMD EPYC)."]}